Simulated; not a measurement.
{"formula": "La4Cd3Tl", "space_group": "R-3m", "property": "relaxed structure and formation energy", "method": {"name": "r²SCAN", "program": "our DFT code", "known_error": "On alloys and other crystals with few anions or none in our tests, it missed measured formation enthalpies by 0.05 eV per atom and volumes by 1.5% on average. Its competing phases and elements may have used any of our builds. Put on one zero, their energies agreed within 0.13 meV per atom in nine of ten, but about one magnetic run in fifty ended in another state."}, "notes": ["A learned potential took the relaxation's first steps, and DFT finished it. No distortion of lower symmetry was looked for, except any that an order of spins or orbitals brings, so the crystal may be unstable against one.", "The values with spin–orbit coupling rest on a further run, with no atom moved and the spins started along c. All the others leave it out. In our tests on six compounds, our DFT code and VASP differed by 0.01 eV per atom on average in the coupling's effect on the formation energy.", "The hull is built from a list of measured and predicted phases of these elements, in the same method. Most of those were relaxed by a learned potential and then loosely by DFT, which in a few left the potential's cell as it was.", "Without spin–orbit coupling, which lowers free atoms of Tl, Pb, Bi and Po, the cohesive energy is too high.", "The states at the Fermi level are averaged over about 0.1 eV.", "A label such as La1 counts that element's sites, in the structure's order.", "The formation energy is relative to double hcp La, hcp Cd and hcp Tl.", "Our list of phases has no other structure of this formula, so none was compared."], "caution": "Some of these results are doubtful; see the notes after them.", "values": {"formation_energy_eV_per_atom": -0.419, "energy_above_hull_meV_per_atom": 6, "cohesive_energy_eV_per_atom": 3.05, "band_gap_eV": 0.0, "states_at_fermi_level_per_eV_per_atom": 0.94, "unenhanced_sommerfeld_coefficient_mJ_per_K2_per_mol_of_atoms": 2.21, "density_g_per_cm3": 7.42, "volume_Å3_per_atom": 30.71, "magnetic_order": "ferromagnetic", "kind_of_order_is_decided_in_this_method": true, "net_moment_μB_per_formula_unit": 1.94, "formation_energy_with_spin_orbit_eV_per_atom": -0.434, "band_gap_with_spin_orbit_eV": 0.0, "states_at_fermi_level_with_spin_orbit_per_eV_per_atom": 0.98, "dimensions_of_bonding": 3, "is_polar": false, "nearest_neighbours_Å": {"La–Cd": 3.36, "La–Tl": 3.42}, "neighbours": {"La1": "5 Cd (1 at 3.41, 3 at 3.43 and 1 at 3.48 Å), 3 Tl at 3.42 Å and 6 La (3 at 3.94 and 3 at 3.95 Å)", "La2": "7 Cd (1 at 3.36, 3 at 3.40 and 3 at 3.41 Å), 1 Tl at 3.43 Å and 6 La at 3.94 Å", "Cd1": "8 La at 3.41 Å", "Cd2": "8 La at 3.36 to 3.48 Å", "Tl": "8 La (6 at 3.42 and 2 at 3.43 Å) [cube]"}, "shortest_distances_of_other_pairs_Å": {"Cd–Cd": 3.92, "Cd–Tl": 3.97}, "lowest_mixture_of_other_formulas": [{"formula": "LaCd", "space_group": "Pm-3m", "share_of_atoms": 0.5, "formation_energy_eV_per_atom": -0.374, "structure_is_from": "the Materials Project"}, {"formula": "La2CdTl", "space_group": "Fm-3m", "share_of_atoms": 0.5, "formation_energy_eV_per_atom": -0.474, "structure_is_from": "the Materials Project"}], "energy_above_that_mixture_meV_per_atom": 6}, "structure": {"cell": {"a": 5.578, "c": 27.349}, "sites": [["La", "6c", 0, 0, 0.1247], ["La", "6c", 0, 0, 0.3748], ["Cd", "3a", 0, 0, 0], ["Cd", "6c", 0, 0, 0.2518], ["Tl", "3b", 0, 0, 0.5]], "relaxed_in": "r²SCAN", "before_relaxation": {"source": "a calculated one from the Alexandria database", "space_group": "R-3m", "cell": {"a": 5.579, "c": 27.403}, "sites": [["La", "6c", 0, 0, 0.1244], ["La", "6c", 0, 0, 0.3745], ["Cd", "3a", 0, 0, 0], ["Cd", "6c", 0, 0, 0.2511], ["Tl", "3b", 0, 0, 0.5]]}}, "notes_on_the_results": {"notes": ["The relaxed crystal is itself among the listed phases, one from Alexandria.", "DFT often gives a metal weak moments that the real one lacks, so this one's may not be real."]}, "run_times": {"relaxation_and_ground_state": ["The learned potential PET-MAD, first guess at the structure, which DFT may not use (8 atoms): 11 s on 4 vCPUs (AMD EPYC).", "Our DFT code, r²SCAN single point, 7 runs (8 atoms): from 5 s (32 k-points, spin-polarised) to 33 s (196 k-points, spin-polarised, light settings) on 4 vCPUs (AMD EPYC), summing to 93 s.", "Our DFT code, r²SCAN single point, 15 runs (spin-polarised): from 16 s (16 atoms, 98 k-points, light settings) to 73 s (16 atoms, 100 k-points, light settings) on 16 vCPUs (Intel Xeon), summing to 7.5 min.", "Our DFT code, r²SCAN relaxation (8 atoms, 196 k-points, spin-polarised, 4 steps): 12 s on 16 vCPUs (Intel Xeon).", "Our DFT code, r²SCAN single point with band energies (8 atoms, 392 k-points, bands at 98 k-points, spin-polarised): 38 s on 16 vCPUs (Intel Xeon).", "Our DFT code, r²SCAN single point with density of states (8 atoms, 108 k-points, 864-point k-mesh for the density of states, spin-polarised): 15 s on 16 vCPUs (Intel Xeon).", "Our DFT code, r²SCAN+SOC single point with density of states (8 atoms, 108 k-points, 864-point k-mesh for the density of states): 69 s on 16 vCPUs (Intel Xeon).", "Together these used 2.7 vCPU-hours."]}}